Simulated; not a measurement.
{"formula": "Cu5Si", "space_group": "Amm2", "property": "plasma frequency and Fermi velocity", "method": {"name": "r²SCAN", "program": "The DFT code and BoltzTraP2 26.3.1", "known_error": "In our tests on 28 metals, its plasma frequencies missed the measured ones by 13% in the median and were mostly too high, most of all in the magnets Fe and FeSn, at 1.7 and 2.6 times the measured."}, "notes": ["BoltzTraP2 interpolated the bands from 1210 irreducible k-points. The sums over the Fermi surface are at 300 K, without spin–orbit coupling. The plasma frequency is Drude's, unscreened. All electrons are taken to have one mean free path λ, which isn't calculated. Correlations that make electrons heavier are left out."], "caution": "The crystal's structure or ground state is in some doubt; see the notes after the results.", "values": {"plasma_frequency_eV": 6.53, "rms_fermi_velocity_1e5_m_per_s": 8.7, "resistivity_times_mean_free_path_1e-16_ohm_m2": 10.6, "lowest_plasma_frequency_eV": 6.13, "highest_plasma_frequency_eV": 7.19, "resistivity_times_mean_free_path_along_best_axis_1e-16_ohm_m2": 9.02, "resistivity_times_mean_free_path_along_worst_axis_1e-16_ohm_m2": 12.0}, "structure": {"cell": {"a": 4.103, "b": 2.64, "c": 12.855}, "sites": [["Cu", "2a", 0, 0, 0], ["Cu", "2a", 0, 0, 0.3303], ["Cu", "2a", 0, 0, 0.6649], ["Cu", "2b", 0.5, 0, 0.1188], ["Cu", "2b", 0.5, 0, 0.448], ["Si", "2b", 0.5, 0, 0.7841]], "relaxed_in": "r²SCAN", "starting_structure": "a calculated one from the Alexandria database"}, "ground_state": {"method": "r²SCAN", "program": "dft", "energy_above_hull_meV_per_atom": 66, "magnetic_order": "none"}, "notes_on_the_results": {"notes": ["The plasma frequency is 7.19 eV along a, 6.23 along c and 6.13 along b, with a root mean square of 6.53. On their own k-mesh, these sums have 0.25 states per eV and atom at the Fermi level.", "The resistivity times λ is 9.02 × 10⁻¹⁶ Ω m² along a, 11.1 along b and 12.0 along c, with a harmonic mean of 10.6.", "The remaining notes are on the crystal's structure and ground state.", "Another structure of this formula, one from Alexandria in space group P-62m, lies 51 meV per atom below the crystal."]}, "run_times": {"this_property": ["r²SCAN single point with band energies, 3 runs (6 atoms, 630 k-points): from 20 s (bands at 190 k-points) to 33 s (bands at 320 k-points) on 4 vCPUs (AMD EPYC), summing to 83 s.", "r²SCAN single point with band energies, 2 runs (6 atoms, 630 k-points): 14 s (bands at 468 k-points) and 19 s (bands at 1,210 k-points) on 16 vCPUs (AMD EPYC).", "BoltzTraP2, band interpolation and Boltzmann transport, 3 runs (6 atoms, 4 bands): from 7 s (190 irreducible k-points) to 13 s (1,210 irreducible k-points) on 4 vCPUs (AMD EPYC), summing to 33 s.", "Together these used 17 vCPU-minutes."]}}